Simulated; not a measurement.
{"formula": "YAuO3", "space_group": "P2_1/m", "property": "elastic stiffness", "method": {"name": "r²SCAN, from the stresses under strains of about 1% with the atoms relaxed, at 0 K", "program": "dft", "known_error": "In our tests of r²SCAN on semiconductors and insulators without moments, the bulk modulus was typically 6% from the measured one (167 crystals), and the shear modulus 4%, mostly too high (57)."}, "notes": ["The constants are the independent ones, in Voigt's notation, with x along a and y in the plane of a and b.", "The first three moduli are a polycrystal's, as Hill's means of Reuss's and Voigt's bounds, and they give the sound speeds and the Debye temperature. The hydrostatic bulk modulus is a single crystal's, in the limit of zero pressure. The minimum conductivity is Cahill's estimate of what vibrations alone would carry in the same solid fully disordered, at high temperature, and isn't the crystal's.", "An elastically stable crystal can still have unstable vibrations.", "The values leave out spin–orbit coupling.", "The remaining notes are on the crystal's structure and ground state.", "In our tests on compounds of Rh, Ir, Pd, Pt or Au with oxygen or a halogen, the gap in r²SCAN was typically 30 to 50% narrower than HSE06's, which may itself be too wide."], "caution": "Some of these results are doubtful; see the notes after them.", "values": {"bulk_modulus_GPa": 124, "shear_modulus_GPa": 61.0, "young_modulus_GPa": 157, "poisson_ratio": 0.29, "elastically_stable": true, "elastic_constants_GPa": {"C11": 191, "C12": 78.0, "C13": 95.9, "C22": 299, "C23": 90.6, "C33": 302, "C44": 79.9, "C55": 46.9, "C66": 52.3, "C15": 33.6, "C25": 11.3, "C35": 76.7, "C46": 5.4}, "density_g_per_cm3": 8.66, "hydrostatic_bulk_modulus_GPa": 102, "bulk_modulus_bounds_GPa": [102, 147], "shear_modulus_bounds_GPa": [51.0, 71.0], "universal_anisotropy_index": 2.4, "bulk_over_shear_modulus": 2.04, "young_moduli_along_x_y_z_GPa": [147, 249, 156], "linear_compressibilities_along_x_y_z_per_TPa": [4.42, 1.34, 4.09], "longitudinal_sound_speed_km_per_s": 4.87, "transverse_sound_speed_km_per_s": 2.65, "mean_sound_speed_km_per_s": 2.96, "debye_temperature_K": 377, "minimum_lattice_thermal_conductivity_W_per_m_K": 1.0}, "structure": {"cell": {"a": 3.423, "b": 6.778, "c": 5.52, "beta": 91.15}, "sites": [["Y", "2e", 0.2651, 0.25, 0.506], ["Au", "2a", 0, 0, 0], ["O", "2e", 0.8178, 0.25, 0.1636], ["O", "4f", 0.2441, 0.556, 0.3236]], "relaxed_in": "r²SCAN", "starting_structure": "a calculated one from the Alexandria database"}, "ground_state": {"method": "r²SCAN", "program": "dft", "energy_above_hull_meV_per_atom": 6, "magnetic_order": "none"}, "notes_on_the_results": {"notes": ["The crystal is so anisotropic that its polycrystal's moduli are only a rough guide.", "The remaining notes are on the crystal's structure and ground state.", "The crystal lies 6 meV per atom above another structure of this formula, one built by analogy with a form of LaAuO₃, in space group Pbcm."]}, "run_times": {"this_property": ["r²SCAN relaxation in a fixed cell for the elastic constants, 9 runs (10 atoms, 144 k-points): from 8 s (4 steps) to 16 s (5 steps) on 16 vCPUs (AMD EPYC), summing to 1.7 min."]}}